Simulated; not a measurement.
{"formula": "Sr2MgGa4Al3", "space_group": "P-4m2", "property": "optical response and colour of a metal", "method": {"name": "r²SCAN", "program": "dft", "known_error": "In our tests on 21 metals, its reflectance near 633 nm missed the measured one by 4 percentage points in the median, but by 19 to 28 in copper, TiN and AuAl₂, and in an earlier test by 38 in VN."}, "notes": ["The spectrum is that of independent particles, without local fields or spin–orbit coupling. The free electrons' damping isn't calculated, but taken as 0.1 eV. The transitions between bands are smeared by 0.1 eV, and their lifetimes, which would smooth peaks and dips, are left out.", "A reflectance is a flat surface's at normal incidence, and the colour is that of its mirror reflection in daylight. They and ε are means over polarisations. The film is free-standing and has that mean ε, and the sunlight is AM1.5G. The sphere is far smaller than the wavelength, and a value for a range is a mean over photon energy. The dip is the lowest clear local minimum from 390 to 750 nm, and its place is only rough.", "The lowest plasmon is taken as the first energy at which ε₁ rises through zero with an ε₂ under 2, or under 5 if that zero is sharp. The strongest peak of energy loss can lie far higher. Over 8 eV ε₁ often grazes zero, so the plasmon can be many eV wide, and another zero could have counted. Its energy hasn't been tested against measurement."], "structure": {"cell": {"a": 4.431, "c": 11.108}, "sites": [["Sr", "2g", 0, 0.5, 0.259], ["Mg", "1a", 0, 0, 0], ["Ga", "1c", 0.5, 0.5, 0.5], ["Ga", "1d", 0, 0, 0.5], ["Ga", "2g", 0, 0.5, 0.8595], ["Al", "1b", 0.5, 0.5, 0], ["Al", "2g", 0, 0.5, 0.6301]], "relaxed_in": "r²SCAN", "starting_structure": "a calculated one from the Alexandria database"}, "values": {"unscreened_plasma_energy_of_free_electrons_eV": 4.23, "least_unscreened_plasma_energy_over_polarisations_eV": 2.07, "polarisation_of_plasmon_and_onset": "across c", "lowest_plasmon_eV": 12.72, "interband_onset_eV": null, "reflectance_percent": {"450 nm": 59, "550 nm": 61, "633 nm": 54, "650 nm": 52}, "permittivity_at_633_nm": {"ε1": 9.1, "ε2": 26}, "dip_in_reflectance": {"wavelength_nm": 690, "reflectance_percent": 51}, "interband_ε2": {"0.5 eV": 31, "0.75 eV": 27, "1 eV": 17, "1.25 eV": 21, "1.5 eV": 23, "2 eV": 27, "3 eV": 20, "5 eV": 4.7}, "colour_CIELAB": {"L*": 81, "a*": -3, "b*": 0, "C*": 3}, "sunlight_absorbed_by_an_opaque_piece_percent": 41, "daylight_through_a_10_nm_film_percent": 15, "width_of_hyperbolic_range_eV": 0.04, "absorption_of_a_small_sphere_in_water_um2_per_um3": {"400 to 700 nm": 11, "700 to 1350 nm": 5.5}, "mean_interband_ε2_from_800_to_2500_nm": 23}, "ground_state": {"method": "r²SCAN", "program": "dft", "energy_above_hull_meV_per_atom": 23, "magnetic_order": "none"}, "notes_on_the_results": {"notes": ["The free electrons' plasma energy is 4.23 eV (5.0 across c and 2.1 along c). The plasmon is given for light polarised across c, where the crystal conducts best. That polarisation's ε₁ first rises through zero at 1.38 eV, but with an ε₂ of 17 that is too damped to count as a plasmon. The lowest zero that is sharp, or has little loss, is the plasmon at 12.72 eV.", "Up to 8 eV, the mean ε₂ of the transitions between bands has a local peak of 32 at 2.2 eV. For light polarised across c, the ε₂ of the transitions between bands is already over 1 at 0.3 eV, the lowest energy that is looked at, so no onset is given. A clear window, in which it stays under 1 just above the plasmon, is looked for only where the plasmon lies under 5 eV.", "At 633 nm, depending on the polarisation, it reflects 51% across c and 59% along c, a contrast of 8 points.", "The absorption of a small sphere of it in water has no strong, clear peak between 0.5 and 5 eV, but rises to 92 μm² per μm³ by 5 eV. The sphere's plasmon needs ε₁ near −3.5 and a small ε₂.", "From 0.37 eV to 1.38 eV, ε₁ is negative for one polarisation and positive for another, and that is the widest of several such stretches. But to count as hyperbolic it has to be larger in size than ε₂ in both, and no such range is 0.05 eV wide. Within that stretch it comes nearest at 0.85 eV, where ε is −28 + 28i across c and 17 + 16i along c."]}, "run_times": {"this_property": ["r²SCAN single point with independent-particle optics (10 atoms, 294 k-points, 147-point k-mesh for the optics, 118 bands, k·p interpolation between the k-points): 89 s on 4 vCPUs (AMD EPYC)."]}}